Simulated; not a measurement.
{"fragment": "MoCl", "formula": "MoCl", "covered_by": "O*, 8 in the cell, or 5.9 a nm²", "face": "Mo₃Si(110)", "about": "Part of a network of reactions for the thermal atomic layer deposition of Mo3Si on itself. The slab was cut from the crystal at rev-vdW-DF2's lattice (a = 4.891 Å), and is 6.7 Å thick, with its lowest 44% of atoms held and Si outermost. In rev-vdW-DF2 it had the lowest surface energy of 15 endings of 5 low-index faces that aren't polar, each in its smallest cell, at chemical potentials midway between those of the film's equilibria with its two neighbouring solids. In rev-vdW-DF2's tests of this slab with Cl, CO and an adatom, a finer k-mesh than the energies' moved an energy of adsorption by up to 0.008 eV (0.5%), a wider cell (where the site was the same) by 0.005 eV (0.3%), and more held layers by 0.05 eV (3.1%), where the percentages are of those energies' mean size.", "method": "Plane-wave PAW DFT in our DFT code. rev-vdW-DF2 made the structures and vibrations, from starts that learned potentials proposed, and r²SCAN+rVV10, optB88-vdW and RPBE are single points on those structures. optB88-vdW is close kin to rev-vdW-DF2, so their agreement shows little. RPBE has no dispersion, so it binds large fragments too weakly, to the slab and to each other. A star marks what is adsorbed. Energies are electronic, with no zero-point energy unless they say so. PET-MAD ran with D3 dispersion. The slab is Mo48Si24, with its lowest 32 atoms held, in a cell of 1.35 nm² by 22.5 Å, with a dipole correction. Its k-mesh is 2×2 shifted for structures and 3×3 shifted for energies, which are extrapolated from a Gaussian smearing of 0.2 eV. Each energy had a search for lower electronic states. rev-vdW-DF2's also tested for a magnet, and the other methods have spin only where it found one. In a bond or a structure the slab's atoms are marked (s) and the layer's (l), and z is from the slab's highest atom under the layer alone. Atoms count as bonded within 1.22 times the sum of their covalent radii plus 0.1 Å, and hollows of different stacking aren't told apart. Wavenumbers are with the slab held still, so by the reduced mass the stretch of a bond to one of its atoms is too low, by up to about half where that atom is much the lighter. The layer is held still too, so the stretch of a heavy atom's bond to one of its light atoms can be several times too low. The layer's copies are spectators, and whatever the equation names is added to them. Every structure has that same count, which stay whole on the slab but are arranged anew, and its energy is taken against the layer alone, as its own search arranged it, which needn't be the lowest way. What is added can squeeze the spectators into the rest of a small cell, which can cost more than on a wide face at this coverage. Only a metal atom that is added, bare or in a complex, may bond to spectators, and not if one of its ligands is their like. Any other bond to one counts as another species, and so as another step. Whether such a layer would form, or last at a process's temperature, isn't tested here.", "the_layer_alone_in_rev-vdW-DF2": {"copies_by_their_bonds": {"O to 2 Mo and 1 Si": 8}}, "known_errors": ["Against 9 binding energies of H, O and small molecules on Ru, Rh and Ir, derived from measurements, the mean absolute error was 0.33 eV (29% of the mean size) in rev-vdW-DF2, 0.49 (43%) in r²SCAN+rVV10, 0.33 (29%) in optB88-vdW and 0.29 (25%) in RPBE. In rev-vdW-DF2, all of them were too strong. RPBE's error is mostly that of NH₃ and two alkanes, which it binds too weakly or not at all. In rev-vdW-DF2, 7 differences between them of over 0.2 eV (0.61 on average) were 25% off, and 100% had the right sign. So rev-vdW-DF2 missed our pass mark (0.2 eV and 25%, with differences under 50% off and 85% right in sign). Trends between faces are barely tested. No measured case had a halogen, a precursor or a large ligand, or was on Mo or a compound.", "In all 26 whole reactions that were checked against tabulated enthalpies (of metal halides, carbonyls and RuO₄), all four methods put the way from the gaseous precursor to the film too far uphill, by a mean 1.6 to 1.9 eV a molecule (47% to 57% of the mean size). Their spread doesn't show this error, and how it's shared among the steps is unknown.", "That check is of clean faces. Among spectators only two values were checked, water's binding among O on Ru and CO's barrier to burning among O on Rh (with 0.44 of a layer, against the measured 0.5), and the mean absolute error was 0.18 eV (20% of the mean size) in rev-vdW-DF2, 0.33 (37%) in r²SCAN+rVV10, 0.18 (21%) in optB88-vdW and 0.27 (30%) in RPBE. These are too few for a pass.", "A lower arrangement may exist. A fragment that is no step's reactant has seldom had such a start.", "Of 161 random states and tops on covered faces, a search twice as long from another seed found one lower by over 0.1 eV for 29 (18%), by 1.12 eV at most, and only a higher one for 25. It found one for 1 of the 2 that had none.", "In 14 random cases with no spin in the narrower cells, VASP's r²SCAN+rVV10 gave the saddles' heights over their two ends within 0.008 eV of this program's on average (1.0% of their mean size), and 0.04 eV at worst."], "search": "The learned potential PET-MAD relaxed 64 starts, and then 32 changes to the lowest. Another learned potential relaxed the lowest again. DFT relaxed 5 of the proposed structures.", "reaction": "Mo(solid) + HCl(g) → MoCl* + 0.5 H2(g)", "its_energy_eV": {"covered": {"rev-vdW-DF2": -0.95, "r²SCAN+rVV10": -1.08, "optB88-vdW": -1.03, "RPBE": -0.77, "range": "0.31 eV, 32% of their mean size (0.13 eV without RPBE)", "signs": "agree"}, "clean": {"rev-vdW-DF2": -0.79, "r²SCAN+rVV10": -0.81, "optB88-vdW": -0.86, "RPBE": -0.65}}, "rise_from_the_clean_face_eV": {"rev-vdW-DF2": -0.16, "r²SCAN+rVV10": -0.27, "optB88-vdW": -0.18, "RPBE": -0.12, "range": "0.15 eV, 82% of their mean size (0.11 eV without RPBE)", "signs": "agree"}, "in_rev-vdW-DF2": {"bonded": "Mo to 3 Mo and 2 Si; Mo to a spectator's O", "bonded_on_the_clean_face": "Mo to 3 Mo and 3 Si", "bonds_to_the_slab_Å": {"Mo1–Si(s)": [2.41, 2.46], "Mo1–Mo(s)": [2.73, 2.85, 3.19]}, "own_bonds_Å": {"Mo1–Cl2": 2.27}, "bader_charge_e": 0.37, "bader_charges_e": {"Mo1": 0.85, "Cl2": -0.48}, "work_function_eV": {"the_layer_alone": 5.3, "with_it": 5.4}, "wavenumbers_cm-1": "53 58 147 211 238 384", "to_the_nearest_spectators_Å": ["Mo1–O(l) 1.98", "Mo1–O(l) 3.65", "Cl2–O(l) 4.17"], "structure_Å": "Mo1 0.00 0.00 1.01; Cl2 -0.43 1.11 2.95; Mo(s) -0.33 0.81 -1.70; Mo(s) 1.67 -0.59 -1.64; Mo(s) -0.77 -1.97 -0.72; Si(s) 1.65 1.44 0.00; Si(s) -2.22 0.12 -0.03; O(l) 0.53 -1.91 1.11; O(l) 3.09 1.92 0.75; O(l) -1.05 4.62 0.79"}, "run_times": ["a search for a fragment's layers with the learned potential PET-MAD (104 atoms): 3,660 s on 16 vCPUs (AMD EPYC).", "anneals by molecular dynamics, and relaxations with a learned potential, and not DFT (80 atoms): 89 s on one shared H100.", "relaxations with a learned potential, and not DFT, 2 runs (80 to 82 atoms): 1 to 2 s each on one shared H100.", "rev-vdW-DF2 relaxation of a slab in our DFT code, 9 runs (80 to 82 atoms): 82 to 345 s each on 16 vCPUs (AMD EPYC, Intel Xeon).", "rev-vdW-DF2 single point on a slab in our DFT code, with a search for lower electronic states, 3 runs (80 to 82 atoms): 67 to 282 s each on 16 vCPUs (AMD EPYC, Intel Xeon).", "a search for a fragment's poses with the learned potential PET-MAD (74 atoms): 202 s on 16 vCPUs (AMD EPYC).", "a search for a fragment's poses among spectators with the learned potential PET-MAD (82 atoms): 186 s on 16 vCPUs (Intel Xeon).", "r²SCAN+rVV10 single point on a slab in our DFT code, with a search for lower electronic states, 2 runs (80 to 82 atoms): 126 to 158 s each on 16 vCPUs (AMD EPYC).", "optB88-vdW single point on a slab in our DFT code, with a search for lower electronic states, 2 runs (80 to 82 atoms): 61 to 107 s each on 16 vCPUs (AMD EPYC, Intel Xeon).", "RPBE single point on a slab in our DFT code, with a search for lower electronic states, 2 runs (80 to 82 atoms): 58 to 64 s each on 16 vCPUs (AMD EPYC, Intel Xeon).", "rev-vdW-DF2 force constants of an adsorbate by finite differences in our DFT code (82 atoms): 201 s on 16 vCPUs (AMD EPYC)."]}